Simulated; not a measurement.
{"formula": "HfRuSi", "space_group": "Ima2", "property": "Mössbauer parameters", "of": {"nucleus": "99Ru"}, "method": {"name": "r²SCAN", "program": "dft", "known_error": "In our tests its isomer shifts missed 11 measured ones by 0.06 mm/s on average, of a range of 1.9."}, "notes": ["The parameters are for atoms at rest. Velocities are for the γ ray of 89.4 keV. The coupling is eQVzz, for the excited level's tabulated quadrupole moment Q of +231 mb (Stone, IAEA, INDC(NDS)-0833, 2021). A site's number counts its element's sites in the structure's order.", "The isomer shift is against Ru metal, from the density at the nucleus by a straight line that is fitted to the measured shifts of 11 sites. Four of those are complex ions, which we calculated in salts of our own choice. We haven't compared this nucleus's calculated couplings with measured ones.", "Spin–orbit coupling is left out, which can move the gradients at and beside Hf. In our tests it moved some heavy elements' by next to nothing, and Bi's in Bi₂Se₃ by over half."], "values": {"sites": {"Ru1": {"isomer_shift_mm_per_s": -0.24, "quadrupole_coupling_mm_per_s": 0.35, "Vzz_1e21_V_per_m2": 4.55, "asymmetry": 0.05, "Vzz_axis": "along a"}, "Ru2": {"isomer_shift_mm_per_s": -0.24, "quadrupole_coupling_mm_per_s": 0.09, "Vzz_1e21_V_per_m2": 1.19, "asymmetry": 0.71, "Vzz_axis": "at 60° to its shortest bond (to Si)"}}, "mean_isomer_shift_mm_per_s": -0.24}, "structure": {"cell": {"a": 7.336, "b": 11.441, "c": 6.638}, "sites": [["Hf", "4b", 0.25, 0.003, 0], ["Hf", "4b", 0.25, 0.2193, 0.3576], ["Hf", "4b", 0.25, 0.6973, 0.8804], ["Ru", "4a", 0, 0, 0.3354], ["Ru", "8c", 0.0263, 0.6237, 0.2051], ["Si", "4b", 0.25, 0.0236, 0.5889], ["Si", "8c", 0.0057, 0.6675, 0.5795]], "relaxed_in": "r²SCAN", "starting_structure": "a calculated one from the Materials Project"}, "ground_state": {"method": "r²SCAN", "program": "dft", "energy_above_hull_meV_per_atom": 0, "magnetic_order": "none"}, "notes_on_the_results": {"notes": ["At Ru1, a coarser mesh of k-points changes the quadrupole coupling by 0.02 mm/s.", "By Löwdin's projections, Ru1's d orbitals hold 7.41 electrons, and dxy + dx²−y² − (dxz + dyz)/2 − dz² is −0.18, with z along the axis of Vzz; Ru2's d orbitals hold 7.41 electrons, and dxy + dx²−y² − (dxz + dyz)/2 − dz² is +0.01, with z along the axis of Vzz. These counts move charge from anions to cations, so they compare only between sites with like neighbours, and to about 0.03 electron. A positive imbalance makes Vzz more positive, but uneven p orbitals, which aren't counted, often outweigh it."]}, "run_times": {"this_property": ["r²SCAN single point with electric field gradients, 2 runs (18 atoms): 24 s (384 k-points) and 50 s (720 k-points) on 16 vCPUs (AMD EPYC).", "r²SCAN single point (18 atoms, 384 k-points): 41 s on 16 vCPUs (AMD EPYC).", "Together these used 31 vCPU-minutes."]}}